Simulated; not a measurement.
{"formula": "Mg5NiO6", "space_group": "C2/m", "property": "relaxed structure and formation energy", "method": {"name": "r²SCAN+U (U = 2.4 eV on Ni)", "program": "dft", "known_error": "On oxides and halides with a U in our tests, it missed measured formation enthalpies by 0.03 eV per atom and volumes by 1% on average. Its competing phases and elements may have used any of our builds. Put on one zero, their energies agreed within 0.13 meV per atom in nine of ten, but about one magnetic run in fifty ended in another state."}, "notes": ["A learned potential took the relaxation's first steps, and DFT finished it. No distortion of lower symmetry was looked for, except any that an order of spins or orbitals brings, so the crystal may be unstable against one.", "The hull is built from a list of measured and predicted phases of these elements, in the same method. Most of those were relaxed by a learned potential and then loosely by DFT, which in a few left the potential's cell as it was.", "The energies of the metals with a U, and of O₂, F₂ and Cl₂, each have a shift that is fitted to measured formation enthalpies.", "A label such as Mg1 counts that element's sites, in the structure's order.", "The formation energy is relative to hcp Mg, Ni's fitted energy and O₂'s fitted energy.", "Our list of phases has no other structure of this formula, so none was compared.", "Its gap is called direct or indirect in the zone of the magnetic cell, which is twice as large as the crystal's primitive cell and folds its bands.", "In our tests on oxides of divalent Mn or Ni, the gap in r²SCAN with a U was mostly too narrow, by up to 1.8 eV.", "r²SCAN+U can choose the wrong magnetic order, or give one to a crystal that really has none."], "values": {"formation_energy_eV_per_atom": -2.75, "energy_above_hull_meV_per_atom": 4, "band_gap_eV": 4.36, "gap_is_direct": false, "least_direct_gap_eV": 4.4, "density_g_per_cm3": 4.13, "volume_Å3_per_atom": 9.25, "magnetic_order": "antiferromagnetic", "kind_of_order_is_decided_in_this_method": true, "net_moment_μB_per_formula_unit": 0.0, "dimensions_of_bonding": 3, "is_polar": false, "nearest_neighbours_Å": {"Mg–O": 2.09, "Ni–O": 2.11}, "neighbours": {"Mg1": "6 O (2 at 2.09 and 4 at 2.10 Å) [MgO₆ octahedron]", "Mg2": "6 O (2 at 2.09 and 4 at 2.10 Å) [MgO₆ octahedron]", "Mg3": "6 O at 2.10 Å [MgO₆ octahedron]", "Ni": "6 O at 2.11 Å [NiO₆ octahedron]", "O1": "5 Mg (3 at 2.09 and 2 at 2.10 Å) and 1 Ni at 2.11 Å", "O2": "5 Mg at 2.10 Å and 1 Ni at 2.11 Å"}, "shortest_distances_of_other_pairs_Å": {"Mg–Mg": 2.94, "Mg–Ni": 2.96}, "lowest_mixture_of_other_formulas": [{"formula": "Mg3NiO4", "space_group": "Pm-3m", "share_of_atoms": 0.667, "formation_energy_eV_per_atom": -2.607, "structure_is_from": "the Materials Project"}, {"formula": "MgO", "space_group": "Fm-3m", "share_of_atoms": 0.333, "formation_energy_eV_per_atom": -3.047, "structure_is_from": "the Materials Project"}], "energy_above_that_mixture_meV_per_atom": 4}, "structure": {"cell": {"a": 5.143, "b": 8.908, "c": 5.142, "beta": 109.47}, "sites": [["Mg", "2a", 0, 0, 0], ["Mg", "4g", 0, 0.3349, 0], ["Mg", "4h", 0, 0.1669, 0.5], ["Ni", "2d", 0, 0.5, 0.5], ["O", "4i", 0.2484, 0, 0.7515], ["O", "8j", 0.2485, 0.1676, 0.2486]], "relaxed_in": "r²SCAN+U (U = 2.4 eV on Ni)", "before_relaxation": {"source": "a calculated one from the Alexandria database", "space_group": "C2/m", "cell": {"a": 5.201, "b": 9.005, "c": 5.2, "beta": 109.52}, "sites": [["Mg", "2a", 0, 0, 0], ["Mg", "4g", 0, 0.335, 0], ["Mg", "4h", 0, 0.1668, 0.5], ["Ni", "2d", 0, 0.5, 0.5], ["O", "4i", 0.2486, 0, 0.7512], ["O", "8j", 0.2489, 0.1674, 0.2488]]}}, "notes_on_the_results": {"notes": ["The lowest orders that were compared lie within 1 meV per magnetic atom of each other, so in this method the crystal would order only below about 10 K, if at all, unless other pairs of spins couple more strongly.", "Through their 6 O, Mg1 and Mg2 each share edges with 10 Mg and 2 Ni, and corners with 4 Mg (Mg–O–Mg 179°) and 2 Ni. Through its 6 O, Mg3 shares edges with 9 Mg and 3 Ni, and corners with 6 Mg (Mg–O–Mg 179°). Through its 6 O, Ni shares edges with 12 Mg, and corners with 6 Mg.", "The relaxed crystal is itself among the listed phases, one from Alexandria.", "Occupations of the d shells' natural orbitals, out of 1 for each spin, with U = 2.4 eV on Ni: Ni, majority 1.00 × 5 and minority 1.00 × 3, 0.15 × 2."]}, "run_times": {"relaxation_and_ground_state": ["The learned potential PET-OMat, first guess at the structure, which DFT may not use (12 atoms): 13 s on 4 vCPUs (AMD EPYC).", "r²SCAN+U single point, 9 runs: from 9 s (12 atoms, 96 k-points, spin-polarised, light settings) to 15 s (12 atoms, 84 k-points, spin-polarised) on 4 vCPUs (AMD EPYC), summing to 1.8 min.", "r²SCAN+U single point, 6 runs (spin-polarised): from 8 s (24 atoms, 64 k-points, light settings) to 16 s (24 atoms, 225 k-points) on 16 vCPUs (AMD EPYC), summing to 70 s.", "r²SCAN+U relaxation (12 atoms, 84 k-points, spin-polarised, 4 steps): 10 s on 16 vCPUs (AMD EPYC).", "r²SCAN+U single point with band energies, 3 runs (24 atoms, 225 k-points, spin-polarised): from 18 s (bands at 17 k-points) to 35 s (bands at 79 k-points) on 16 vCPUs (AMD EPYC), summing to 81 s.", "Together these used 51 vCPU-minutes."]}}